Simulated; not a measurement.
{"formula": "Zn3(VO)2(PO4)4", "space_group": "Fmm2", "property": "band gap", "method": {"name": "HSE06, without phonons or spin–orbit coupling, but for the values that name the coupling", "program": "dft", "known_error": "In our tests on 25 oxides of early transition metals to which it gave 2 to 4 eV, HSE06 missed the measured gap, mostly an edge of absorption, by 0.4 eV on average, and was usually too wide."}, "notes": ["Coordinates of k are in the reciprocal axes of the conventional cell."], "values": {"band_gap_eV": 3.1, "gap_type": "indirect", "valence_top_at": "Γ", "conduction_bottom_at": "zone-boundary point k = (0, 0, 1)", "least_direct_gap_eV": 3.15, "least_direct_gap_at": "Γ", "band_gap_with_spin_orbit_eV": 3.1}, "structure": {"cell": {"a": 12.156, "b": 12.318, "c": 9.282}, "sites": [["Zn", "4a", 0, 0, 0], ["Zn", "8c", 0, 0.1189, 0.3936], ["V", "8b", 0.25, 0.25, 0.2121], ["P", "8c", 0, 0.1889, 0.7411], ["P", "8d", 0.1954, 0, 0.2383], ["O", "8b", 0.25, 0.25, 0.0437], ["O", "8c", 0, 0.1161, 0.8673], ["O", "8c", 0, 0.1416, 0.5935], ["O", "8d", 0.1109, 0, 0.3637], ["O", "8d", 0.1398, 0, 0.0939], ["O", "16e", 0.0985, 0.2274, 0.2623], ["O", "16e", 0.2318, 0.1027, 0.7586]], "relaxed_in": "r²SCAN", "starting_structure": "a calculated one from the Materials Project"}, "ground_state": {"method": "r²SCAN", "program": "dft", "energy_above_hull_meV_per_atom": 48, "band_gap_eV": 1.73, "magnetic_order": "none"}, "notes_on_the_results": {"notes": ["Spin–orbit coupling doesn't change the gap in r²SCAN on this structure, and so is taken not to change HSE06's.", "The remaining notes are on the crystal's structure and ground state.", "The crystal's relaxation began in space group Cm with 27 atoms in the primitive cell, and ended within 0.03 Å of the higher symmetry of space group Fmm2."]}, "run_times": {"this_property": ["HSE06 single point with band energies (27 atoms, 3×3×3 k-mesh, bands at 5 k-points): 35 s on 16 vCPUs (AMD EPYC).", "r²SCAN+SOC single point with band energies (27 atoms, 3×3×3 k-mesh, with a search for the band edges over many further k-points): 74 s on 16 vCPUs (AMD EPYC).", "Together these used 29 vCPU-minutes.", "Of these, the runs added for a study of the band edges with spin–orbit coupling (methods run: r²SCAN+SOC) used 20 vCPU-minutes.", "A calculation may also rest on runs that weren't added for it."]}}